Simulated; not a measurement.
{"formula": "C12H10N2O4SZn", "space_group": "C2/c", "property": "one free layer's structure and bands, and the energy to peel it off the crystal", "method": {"name": "r²SCAN+rVV10, with HSE06 for the gap that is marked so", "program": "dft", "known_error": "In our tests its exfoliation energies lay within the wide scatter of measurements for three crystals and 35% under the one measurement for a fourth, the gaps of 11 monolayers were on average a fifth narrower than tunnelling spectra give on a substrate (which itself narrows them), and the ionisation energies of three dichalcogenides were within 0.15 eV of the usual values on a substrate, so that with the narrow gaps their affinities came out 0.4 to 0.6 eV too large, while wide-gap BN's ionisation energy was 1.5 eV too small. Those tests were all without HSE06."}, "notes": ["Energies are for each Å² that the layer has in the crystal.", "Here k is in the reciprocal vectors of the layer's cell.", "The layer's values leave out spin–orbit coupling.", "The shortest contact between the crystal's layers is H–O.", "The layer was relaxed with about 14 Å of vacuum between its images, keeping its symmetry, and wasn't tested for distortions or unstable vibrations.", "The space group and the ground state are the bulk crystal's, as are the sizes of the errors in the later notes, though their warnings about the method hold for the layer too.", "The remaining notes are on the crystal's structure and ground state.", "The gap in r²SCAN+rVV10 is typically 20 to 30% too narrow, by our tests."], "caution": "Some of these results are doubtful; see the notes after them.", "values": {"exfoliation_energy_meV_per_Å2": null, "exfoliation_energy_without_relaxing_the_layer_meV_per_Å2": 59.0, "layer_band_gap_eV": null, "layer_spacing_in_the_crystal_Å": 7.62, "shortest_contact_between_layers_Å": 2.08}, "structure": {"free_layer": {"layer_group_in_its_standard_setting": "p112/a", "cell": {"a": 5.064, "b": 18.299, "gamma": 94.56}, "columns": ["element", "x", "y", "height_Å"], "atoms": [["N", 0.6173, 0.3394, -1.463], ["N", 0.8827, 0.1606, -1.463], ["N", 0.1173, 0.8394, 1.463], ["N", 0.3827, 0.6606, 1.463], ["H", 0.7091, 0.3995, -3.164], ["H", 0.7909, 0.1005, -3.164], ["H", 0.1001, 0.0053, -2.663], ["H", 0.3999, 0.4947, -2.663], ["H", 0.0708, 0.5408, -1.306], ["H", 0.4292, 0.9593, -1.306], ["H", 0.6873, 0.8761, -0.949], ["H", 0.8127, 0.6239, -0.949], ["H", 0.5047, 0.7145, -0.264], ["H", 0.9953, 0.7855, -0.264], ["H", 0.0047, 0.2145, 0.264], ["H", 0.4953, 0.2855, 0.264], ["H", 0.1873, 0.3761, 0.949], ["H", 0.3127, 0.1239, 0.949], ["H", 0.5708, 0.0408, 1.306], ["H", 0.9292, 0.4592, 1.306], ["H", 0.6001, 0.5053, 2.663], ["H", 0.8999, 0.9947, 2.663], ["H", 0.2091, 0.8995, 3.164], ["H", 0.2909, 0.6005, 3.164], ["Zn", 0.75, 0.25, -2.489], ["Zn", 0.25, 0.75, 2.489], ["C", 0.5918, 0.3973, -2.258], ["C", 0.9082, 0.1027, -2.258], ["C", 0.0814, 0.05, -1.968], ["C", 0.4187, 0.45, -1.968], ["C", 0.2359, 0.0558, -0.811], ["C", 0.2641, 0.4442, -0.811], ["C", 0.0785, 0.4989, -0.541], ["C", 0.4215, 0.0011, -0.541], ["C", 0.028, 0.1663, -0.343], ["C", 0.472, 0.3337, -0.343], ["C", 0.7018, 0.6158, -0.028], ["C", 0.7982, 0.8842, -0.028], ["C", 0.2018, 0.1158, 0.028], ["C", 0.2982, 0.3842, 0.028], ["C", 0.528, 0.6663, 0.343], ["C", 0.972, 0.8337, 0.343], ["C", 0.5785, 0.9989, 0.541], ["C", 0.9215, 0.5011, 0.541], ["C", 0.7359, 0.5558, 0.811], ["C", 0.7641, 0.9442, 0.811], ["C", 0.5814, 0.55, 1.968], ["C", 0.9186, 0.95, 1.968], ["C", 0.0918, 0.8973, 2.258], ["C", 0.4082, 0.6027, 2.258], ["O", 0.065, 0.2007, -4.588], ["O", 0.435, 0.2993, -4.588], ["O", 0.0891, 0.2964, -2.922], ["O", 0.4109, 0.2036, -2.922], ["O", 0.5891, 0.7964, 2.922], ["O", 0.9109, 0.7036, 2.922], ["O", 0.565, 0.7007, 4.588], ["O", 0.935, 0.7993, 4.588], ["S", 0.25, 0.25, -3.854], ["S", 0.75, 0.75, 3.854]], "relaxed_in": "r²SCAN+rVV10"}, "bulk_crystal": {"cell": {"a": 4.86, "b": 15.242, "c": 16.127, "beta": 95.12}, "sites": [["N", "8f", 0.1329, 0.1046, 0.1571], ["H", "8f", -0.0008, 0.2122, 0.8627], ["H", "8f", 0.0831, 0.0006, 0.0754], ["H", "8f", 0.1285, 0.433, 0.0291], ["H", "8f", 0.1729, 0.3197, 0.4325], ["H", "8f", 0.2025, 0.2162, 0.2299], ["Zn", "4e", 0, 0.0336, 0.25], ["C", "8f", 0.0257, 0.3188, 0.9532], ["C", "8f", 0.0858, 0.2757, 0.8802], ["C", "8f", 0.1593, 0.3989, 0.9716], ["C", "8f", 0.167, 0.2848, 0.4911], ["C", "8f", 0.177, 0.0648, 0.0851], ["C", "8f", 0.2543, 0.3159, 0.8275], ["O", "8f", 0.183, 0.3662, 0.3074], ["O", "8f", 0.1712, 0.4767, 0.1988], ["S", "4e", 0, 0.4179, 0.25]], "relaxed_in": "r²SCAN+rVV10", "starting_structure": "a measured one from the Crystallography Open Database"}}, "ground_state": {"method": "r²SCAN+rVV10", "program": "dft", "energy_above_hull_meV_per_atom": 241, "magnetic_order": "none"}, "notes_on_the_results": {"notes": ["The state of the free layer is in doubt, since its cell was still changing at our limit on its steps. So the relaxed layer's figures are unreliable, and none is given as a value. Its structure is given as its runs left it.", "The layer changes its shape when it's freed, with atoms moving by up to 1.3 Å.", "Where the edges lie is less sure than the gap, since other valleys may come close.", "In HSE06, by the DFT code, at the same positions and without spin–orbit coupling, the layer's gap is 2.63 eV, indirect by 0.13 eV. The crystal's gap in HSE06 is 3.16 eV."]}, "run_times": {"this_property": ["r²SCAN+rVV10 single point, 13 runs (60 atoms): from 14 s (40 k-points) to 36 s (10 k-points, spin-polarised, cell with vacuum) on 16 vCPUs (AMD EPYC), summing to 4.5 min.", "r²SCAN+rVV10 relaxation in a fixed cell, 13 runs (60 atoms): from 27 s (10 k-points, cell with vacuum, 8 steps) to 76 s (10 k-points, cell with vacuum, 10 steps) on 16 vCPUs (AMD EPYC), summing to 11 min.", "r²SCAN+rVV10 single point with band energies, 2 runs (60 atoms, 10 k-points, cell with vacuum): 65 s (bands at 34 k-points) and 76 s (bands at 44 k-points) on 16 vCPUs (AMD EPYC).", "HSE06 single point with band energies, 2 runs (60 atoms): 27 s (20 k-points, bands at 1 k-point) and 41 s (4 k-points, bands at 2 k-points, cell with vacuum) on 32 vCPUs (AMD EPYC).", "Together these used 5.2 vCPU-hours."]}}